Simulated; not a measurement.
{"formula": "CdSiP2", "space_group": "I-42d", "property": "the gap and the moments in a hybrid functional", "method": {"name": "a hybrid functional, starting from the crystal as relaxed in r²SCAN", "program": "dft", "settings": {"hybrid": "B3LYP"}, "run_in": "B3LYP", "as_run": ["The DFT code calculated the crystal as relaxed in r²SCAN, with no atom moved, in B3LYP, which has 20% exact exchange at every range, with parameters fitted to molecules."], "in_general": "Bands and any moments are made self-consistent in the hybrid from the ground state's magnetic order, with atoms held and without spin–orbit coupling. The less a crystal screens, the more exact exchange it needs. In our tests against 125 nonmagnetic solids' measured gaps, HSE06 was mostly nearer where PBE0 gave under 5 eV, which averaged 0.5 too wide. PBE0 was nearer above. Beyond 6.5 eV both fell short. The DFT code gives the levels and the moments, and our own scripts find the band edges among them."}, "notes": ["The DFT code calculated the crystal as relaxed in r²SCAN, with no atom moved, in B3LYP, which has 20% exact exchange at every range, with parameters fitted to molecules."], "structure": {"cell": {"a": 5.696, "c": 10.476}, "sites": [["Cd", "4a", 0, 0, 0], ["Si", "4b", 0, 0, 0.5], ["P", "8d", 0.2963, 0.25, 0.125]], "relaxed_in": "r²SCAN", "starting_structure": "a calculated one from the Open Quantum Materials Database"}, "values": {"band_gap_by_B3LYP_in_eV": 2.58}, "notes_on_the_results": {"notes": ["Band gap (B3LYP): 2.58 eV, direct, at Γ. r²SCAN's own gap is 1.60 eV, and direct."]}, "run_times": {"this_calculation": ["B3LYP single point with band energies (8 atoms, 75 k-points, bands at 3 k-points): 26 s on 16 vCPUs (AMD EPYC)."]}}